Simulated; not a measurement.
{"formula": "RbZnVCl6", "space_group": "C2", "property": "band gap", "method": {"name": "HSE06, without phonons or spin–orbit coupling", "program": "dft", "known_error": "In our tests on 44 magnetic insulators of 3d metals, HSE06 missed the measured gap, mostly an edge of absorption, by 0.7 eV on average, and was usually too wide."}, "notes": ["Whether the gap is direct is judged in the zone of the magnetic cell, which is twice as large as the crystal's primitive cell and folds its bands.", "Excitations within a partly filled d shell can absorb light far below this gap.", "The remaining notes are on the crystal's structure and ground state.", "r²SCAN+U+rVV10 can choose the wrong magnetic order, or give one to a crystal that really has none.", "With a U, an order of the d orbitals can distort a crystal far more than it really does."], "caution": "The crystal's structure or ground state is in some doubt; see the notes after the results.", "structure": {"cell": {"a": 6.299, "b": 10.841, "c": 7.246, "beta": 90.65}, "sites": [["Rb", "2a", 0, 0, 0], ["Zn", "2b", 0, 0.3314, 0.5], ["V", "2b", 0, 0.6674, 0.5], ["Cl", "4c", 0.1245, 0.5019, 0.6931], ["Cl", "4c", 0.1793, 0.8114, 0.6918], ["Cl", "4c", 0.189, 0.181, 0.6889]], "relaxed_in": "r²SCAN+U+rVV10 (U = 1 eV on V)", "starting_structure": "a calculated one from the Alexandria database"}, "values": {"band_gap_eV": 3.03, "gap_type": "direct", "least_direct_gap_eV": 3.03, "sizes_of_the_largest_moments_within_atomic_spheres_μB": {"V": 1.75}}, "ground_state": {"method": "r²SCAN+U+rVV10", "program": "dft", "energy_above_hull_meV_per_atom": 34, "band_gap_eV": 1.6, "magnetic_order": "antiferromagnetic"}, "notes_on_the_results": {"notes": ["The remaining notes are on the crystal's structure and ground state.", "The crystal's relaxation began in space group P312 with 9 atoms in the primitive cell, and didn't keep that symmetry."]}, "run_times": {"this_property": ["HSE06 single point with band energies (18 atoms, 18 k-points, bands at 6 k-points, spin-polarised): 1.7 min on 16 vCPUs (Intel Xeon)."]}}